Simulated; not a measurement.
{"formula": "Pb4SeS3", "space_group": "Cmmm", "property": "electric field gradients and quadrupole couplings", "method": {"name": "r²SCAN+rVV10", "program": "dft", "known_error": "In our tests on 74 crystals, 83 quadrupole couplings of various elements lay typically 10% from the measured ones, and within 25% four times in five, though small ones can be far off."}, "notes": ["The gradients are for atoms at rest. Vzz is the tensor's principal value of largest size. A coupling is the size of eQVzz/h, for the isotope's tabulated quadrupole moment Q (Stone, IAEA, INDC(NDS)-0833, 2021). A site's number counts its element's sites in the structure's order.", "Spin–orbit coupling is left out, which can move the gradients at and beside Pb. In our tests it moved some heavy elements' by next to nothing, and Bi's in Bi₂Se₃ by over half.", "We haven't compared a gradient at Pb1 and Pb2 with measurement, so the known error doesn't cover it.", "The remaining notes are on the crystal's structure and ground state.", "Without spin–orbit coupling, the gap in r²SCAN+rVV10 of a compound of Pb, Bi or Po can be far wider than the real one, as it is in PbTe and Bi₂Te₃.", "With spin–orbit coupling a gap in r²SCAN+rVV10 is usually too narrow, so it needn't be nearer the real one than the gap without."], "caution": "Some of these results are doubtful; see the notes after them.", "values": {"sites": {"Pb1": {"Vzz_1e21_V_per_m2": 4.2, "asymmetry": 0.03}, "Pb2": {"Vzz_1e21_V_per_m2": -4.15, "asymmetry": 0.0}, "Se": {"Vzz_1e21_V_per_m2": -0.94, "asymmetry": 1.0}, "S1": {"Vzz_1e21_V_per_m2": 0.42, "asymmetry": 0.89, "Vzz_axis": "along c", "isotope": "33S", "quadrupole_coupling_size_MHz": 0.702, "highest_NQR_line_MHz": 0.394}, "S2": {"Vzz_1e21_V_per_m2": 0.58, "asymmetry": 1.0, "isotope": "33S", "quadrupole_coupling_size_MHz": 0.968, "highest_NQR_line_MHz": 0.559}}}, "structure": {"cell": {"a": 8.473, "b": 11.985, "c": 4.237}, "sites": [["Pb", "4g", 0.2437, 0, 0], ["Pb", "4j", 0, 0.247, 0.5], ["Se", "2c", 0.5, 0, 0.5], ["S", "2d", 0, 0, 0.5], ["S", "4e", 0.25, 0.25, 0]], "relaxed_in": "r²SCAN+rVV10", "starting_structure": "a calculated one from the Alexandria database"}, "ground_state": {"method": "r²SCAN+rVV10", "program": "dft", "energy_above_hull_meV_per_atom": 5, "magnetic_order": "none"}, "notes_on_the_results": {"notes": ["By Löwdin's projections, S1's p orbital along the axis of Vzz holds 1.55 electrons, and the two across it 1.56 each on average; S2's p orbital along the axis of Vzz holds 1.56 electrons, and the two across it 1.57 each on average. These counts move charge from anions to cations, so they compare only between sites with like neighbours, and to about 0.03 electron. In our tests an imbalance of under 0.2 electron followed the gradient poorly.", "Where the asymmetry is near 1, Vzz's sign and axis say little."]}, "run_times": {"this_property": ["r²SCAN+rVV10 single point with electric field gradients (8 atoms, 225 k-points): 22 s on 4 vCPUs (Intel Xeon).", "r²SCAN+rVV10 single point (8 atoms, 225 k-points): 26 s on 4 vCPUs (Intel Xeon).", "Together these used 3.2 vCPU-minutes."]}}